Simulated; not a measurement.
{"formula": "Cu3Ag2Al8", "space_group": "Cmmm", "property": "relaxed structure and formation energy", "method": {"name": "r²SCAN", "program": "dft", "known_error": "On alloys and other crystals with few anions or none in our tests, it missed measured formation enthalpies by 0.05 eV per atom and volumes by 1.5% on average. Its competing phases and elements may have used any of our builds. Put on one zero, their energies agreed within 0.13 meV per atom in nine of ten, but about one magnetic run in fifty ended in another state."}, "notes": ["A learned potential took the relaxation's first steps, and DFT finished it. No distortion of lower symmetry was looked for, except any that an order of spins or orbitals brings, so the crystal may be unstable against one.", "The hull is built from a list of measured and predicted phases of these elements, in the same method. Most of those were relaxed by a learned potential and then loosely by DFT, which in a few left the potential's cell as it was.", "In our tests the cohesive energies of 22 transition metals missed by 0.4 eV per atom on average, and a compound carries its elements' errors in proportion.", "The states at the Fermi level are averaged over about 0.1 eV.", "A label such as Cu1 counts that element's sites, in the structure's order.", "The formation energy is relative to fcc Cu, fcc Ag and fcc Al.", "Our list of phases has no other structure of this formula, so none was compared."], "structure": {"cell": {"a": 8.273, "b": 12.216, "c": 4.139}, "sites": [["Cu", "2a", 0, 0, 0], ["Cu", "4h", 0.2487, 0, 0.5], ["Ag", "4i", 0, 0.252, 0], ["Al", "4j", 0, 0.1246, 0.5], ["Al", "4j", 0, 0.3846, 0.5], ["Al", "8p", 0.244, 0.3808, 0]], "relaxed_in": "r²SCAN", "before_relaxation": {"source": "a calculated one from the Alexandria database", "space_group": "Cmmm", "cell": {"a": 8.291, "b": 12.505, "c": 4.156}, "sites": [["Cu", "2a", 0, 0, 0], ["Cu", "4h", 0.2473, 0, 0.5], ["Ag", "4i", 0, 0.2535, 0], ["Al", "4j", 0, 0.1258, 0.5], ["Al", "4j", 0, 0.3861, 0.5], ["Al", "8p", 0.2448, 0.3813, 0]]}}, "values": {"formation_energy_eV_per_atom": -0.091, "energy_above_hull_meV_per_atom": 68, "cohesive_energy_eV_per_atom": 3.64, "band_gap_eV": 0.0, "states_at_fermi_level_per_eV_per_atom": 0.22, "unenhanced_sommerfeld_coefficient_mJ_per_K2_per_mol_of_atoms": 0.51, "density_g_per_cm3": 4.94, "volume_Å3_per_atom": 16.09, "magnetic_order": "none", "dimensions_of_bonding": 3, "is_polar": false, "nearest_neighbours_Å": {"Cu–Al": 2.51, "Ag–Al": 2.56}, "neighbours": {"Cu1": "8 Al at 2.57 Å and 4 Cu at 2.92 Å", "Cu2": "8 Al (2 at 2.51, 4 at 2.53 and 2 at 2.56 Å) and 2 Cu at 2.92 Å", "Ag": "8 Al at 2.56 to 2.67 Å [cube]", "Al1": "4 Cu (2 at 2.56 and 2 at 2.57 Å), 2 Ag at 2.59 Å and 6 Al (4 at 2.96, 1 at 3.05 and 1 at 3.18 Å)", "Al2": "2 Cu at 2.51 Å, 2 Ag at 2.63 Å and 6 Al (1 at 2.82, 4 at 2.89 and 1 at 3.18 Å)", "Al3": "3 Cu (2 at 2.53 and 1 at 2.57 Å), 2 Ag at 2.56 and 2.67 Å and 6 Al at 2.89 to 3.20 Å"}, "shortest_distances_of_other_pairs_Å": {"Cu–Ag": 3.08}, "lowest_mixture_of_other_formulas": [{"formula": "CuAl2", "space_group": "Fm-3m", "share_of_atoms": 0.692, "formation_energy_eV_per_atom": -0.211, "structure_is_from": "the Materials Project"}, {"formula": "AgAl", "space_group": "Pmmn", "share_of_atoms": 0.308, "formation_energy_eV_per_atom": -0.043, "structure_is_from": "Alexandria"}], "energy_above_that_mixture_meV_per_atom": 68}, "notes_on_the_results": {"notes": ["No lower state came from starting with parallel spins."]}, "run_times": {"relaxation_and_ground_state": ["The learned potential PET-MAD, first guess at the structure, which DFT may not use (13 atoms): 16 s on 4 vCPUs (AMD EPYC).", "r²SCAN single point, 4 runs (13 atoms): from 8 s (144 k-points, light settings) to 13 s (144 k-points, spin-polarised, light settings) on 4 vCPUs (AMD EPYC), summing to 45 s.", "r²SCAN single point (13 atoms, 432 k-points): 8 s on 16 vCPUs (AMD EPYC).", "r²SCAN relaxation, 2 runs (13 atoms, 6 steps): 11 s (180 k-points) and 13 s (432 k-points) on 16 vCPUs (AMD EPYC).", "r²SCAN single point with band energies (13 atoms, 240 k-points, bands at 168 k-points): 17 s on 16 vCPUs (AMD EPYC).", "Together these used 17 vCPU-minutes."]}}